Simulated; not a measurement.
{"formula": "CaMgGa6", "space_group": "Pmm2", "property": "Bader charges", "method": {"name": "r²SCAN, with Bader's analysis of the density", "program": "our DFT code", "known_error": "In our tests on over 100 crystals, our DFT code's and VASP's mean charges of an element differed by 0.01 e in the median, and by about 0.3 e at most, in perchlorates, where our DFT code's match a calculation with all the electrons."}, "notes": ["Sites are numbered by element in the order of the structure's list, and are given only where an element's atoms differ by 0.05 e or more.", "A Bader charge is not an oxidation state: in a salt it's usually smaller, and in an alloy it also counts how the atoms share the space.", "Our own script averages the atoms' charges, and gives any maximum of the density on a bond between two like atoms of a non-metal or metalloid to those atoms.", "Electrons between the atoms, as in an electride, count as an atom's unless the density has a maximum there."], "caution": "The crystal's structure or ground state is in some doubt; see the notes after the results.", "structure": {"cell": {"a": 4.068, "b": 5.826, "c": 6.663}, "sites": [["Ca", "1a", 0, 0, 0], ["Mg", "1d", 0.5, 0.5, 0.1223], ["Ga", "1b", 0, 0.5, 0.8042], ["Ga", "1c", 0.5, 0, 0.3371], ["Ga", "2g", 0, 0.2792, 0.4236], ["Ga", "2h", 0.5, 0.2259, 0.7059]], "relaxed_in": "r²SCAN", "starting_structure": "a calculated one from the Alexandria database"}, "values": {"mean_charges_e": {"Ca": 1.33, "Mg": 1.45, "Ga": -0.46}, "charges_of_unlike_sites_e": {"Ga1": -0.73, "Ga2": -0.63, "Ga3": -0.34, "Ga4": -0.36}, "mean_basin_volumes_Å3": {"Ca": 14.2, "Mg": 8.9, "Ga": 22.5}}, "ground_state": {"method": "r²SCAN", "program": "our DFT code", "energy_above_hull_meV_per_atom": 116, "magnetic_order": "none"}, "notes_on_the_results": {"notes": ["The remaining notes are on the crystal's structure and ground state.", "The crystal's relaxation moved far from the starting structure."]}, "run_times": {"this_property": ["Our DFT code, r²SCAN single point with Bader charges (8 atoms, 540 k-points): 30 s on 4 vCPUs (Intel Xeon)."]}}